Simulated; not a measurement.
{"formula": "MgAuGa", "space_group": "P-62m", "property": "shifts of the vibrations at Γ with pressure", "method": {"name": "harmonic modes at Γ, from force constants by perturbation theory in r²SCAN, in cells with 2% less and more volume, with the shape and atoms relaxed", "program": "The DFT code, with our own scripts for the modes and their slopes", "known_error": "In our only test on a metal, Sb, the slope was nearly twice the measured one, while in 14 insulators without moments, half of 62 measured slopes, all under 10 cm⁻¹ per GPa, were met within 0.4."}, "notes": ["A Grüneisen parameter is −d ln ν/d ln V, and a slope is that times the frequency over the bulk modulus, both at zero pressure and 0 K.", "In our tests, two codes' Grüneisen parameters differed by up to 0.15 for lines above 170 cm⁻¹, and mostly by up to 0.4 for those from 90 to 150, and none under 90 was compared. For a line near 90 cm⁻¹ that pressure softens fast, they were −5.9 and −4.4.", "In our tests on 20 non-magnetic metals in r²SCAN, 1.5 times the k-points along each axis changed the highest line's Grüneisen parameter by 3% or less in 18, and by 10 and 14% in the other two.", "The k-points can move a metal's low modes far: in our tests a denser mesh raised one by half in one metal, and made a large imaginary one real in another.", "The values leave out spin–orbit coupling."], "caution": "Some of these results are doubtful; see the notes after them.", "structure": {"cell": {"a": 7.362, "c": 3.391}, "sites": [["Mg", "3f", 0.3824, 0, 0], ["Au", "1a", 0, 0, 0], ["Au", "2d", "1/3", "2/3", 0.5], ["Ga", "3g", 0.7177, 0, 0.5]], "relaxed_in": "r²SCAN", "starting_structure": "a measured one from the Crystallography Open Database"}, "values": {"highest_mode_slope_cm-1_per_GPa": 4.9, "highest_mode_gruneisen_parameter": 1.68, "least_gruneisen_parameter_of_modes_from_50_cm-1": 1.5, "modes": [{"frequency_cm-1": 66, "symmetry": "A1″", "allowed_in": "neither Raman nor infrared", "gruneisen_parameter": 2.0, "slope_cm-1_per_GPa": 1.6, "kinetic_energy_and_motion": "Au 100%"}, {"frequency_cm-1": 73, "symmetry": "A2″", "allowed_in": "infrared", "gruneisen_parameter": 1.5, "slope_cm-1_per_GPa": 1.3, "kinetic_energy_and_motion": "Au 94%"}, {"frequency_cm-1": 78, "symmetry": "E′", "allowed_in": "Raman and infrared", "gruneisen_parameter": 1.6, "slope_cm-1_per_GPa": 1.5, "kinetic_energy_and_motion": "Au 90%"}, {"frequency_cm-1": 80, "symmetry": "E′", "allowed_in": "Raman and infrared", "gruneisen_parameter": 1.7, "slope_cm-1_per_GPa": 1.7, "kinetic_energy_and_motion": "Au 92%"}, {"frequency_cm-1": 104, "symmetry": "E″", "allowed_in": "Raman", "gruneisen_parameter": 1.7, "slope_cm-1_per_GPa": 2.1, "kinetic_energy_and_motion": "Ga 100%"}, {"frequency_cm-1": 122, "symmetry": "A2′", "allowed_in": "neither Raman nor infrared", "gruneisen_parameter": 2.1, "slope_cm-1_per_GPa": 3.1, "kinetic_energy_and_motion": "Ga 81%, Mg 19%"}, {"frequency_cm-1": 122, "symmetry": "A2″", "allowed_in": "infrared", "gruneisen_parameter": 1.7, "slope_cm-1_per_GPa": 2.5, "kinetic_energy_and_motion": "Ga 57%, Au 35%"}, {"frequency_cm-1": 141, "symmetry": "A1′", "allowed_in": "Raman", "gruneisen_parameter": 1.7, "slope_cm-1_per_GPa": 2.9, "kinetic_energy_and_motion": "Ga 76%, Mg 24%"}, {"frequency_cm-1": 147, "symmetry": "E′", "allowed_in": "Raman and infrared", "gruneisen_parameter": 2.2, "slope_cm-1_per_GPa": 3.9, "kinetic_energy_and_motion": "Ga 65%, Au 30%"}, {"frequency_cm-1": 167, "symmetry": "E′", "allowed_in": "Raman and infrared", "gruneisen_parameter": 2.1, "slope_cm-1_per_GPa": 4.2, "kinetic_energy_and_motion": "Ga 86%"}, {"frequency_cm-1": 175, "symmetry": "E″", "allowed_in": "Raman", "gruneisen_parameter": 2.0, "slope_cm-1_per_GPa": 4.2, "kinetic_energy_and_motion": "Mg 100%"}, {"frequency_cm-1": 187, "symmetry": "A2″", "allowed_in": "infrared", "gruneisen_parameter": 1.86, "slope_cm-1_per_GPa": 4.2, "kinetic_energy_and_motion": "Mg 83%"}, {"frequency_cm-1": 206, "symmetry": "E′", "allowed_in": "Raman and infrared", "gruneisen_parameter": 2.46, "slope_cm-1_per_GPa": 6.1, "kinetic_energy_and_motion": "Mg 91%"}, {"frequency_cm-1": 232, "symmetry": "E′", "allowed_in": "Raman and infrared", "gruneisen_parameter": 1.78, "slope_cm-1_per_GPa": 5.0, "kinetic_energy_and_motion": "Mg 89%"}, {"frequency_cm-1": 241, "symmetry": "A2′", "allowed_in": "neither Raman nor infrared", "gruneisen_parameter": 2.11, "slope_cm-1_per_GPa": 6.1, "kinetic_energy_and_motion": "Mg 81%, Ga 19%"}, {"frequency_cm-1": 244, "symmetry": "A1′", "allowed_in": "Raman", "gruneisen_parameter": 1.68, "slope_cm-1_per_GPa": 4.9, "kinetic_energy_and_motion": "Mg 76%, Ga 24%"}], "bulk_modulus_GPa": 83, "percent_change_of_axes_for_1_percent_of_volume": {"a": 0.16, "c": 0.68}}, "ground_state": {"method": "r²SCAN", "program": "dft", "energy_above_hull_meV_per_atom": 0, "magnetic_order": "none"}, "notes_on_the_results": {"notes": ["If it's really a metal, free electrons largely hide the infrared lines.", "In its harmonic spectrum, by frozen waves, a mode at Γ or on the zone's boundary is too soft, beside the calculation's noise, to be sure of its frequency or that it's real."]}, "run_times": {"this_property": ["r²SCAN relaxation in a fixed cell, 5 runs (9 atoms, 735 k-points): from 5 s (1 step) to 16 s (4 steps) on 16 vCPUs (AMD EPYC), summing to 57 s.", "r²SCAN DFPT Γ-point phonons with their ground state, 3 runs (9 atoms, 735 k-points): 13 to 15 min each on 16 vCPUs (AMD EPYC), summing to 42 min.", "Together these used 11 vCPU-hours."]}}